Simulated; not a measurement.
{"formula": "Zn2WO4", "space_group": "C2/c", "property": "point defect", "of": {"defect": "Al on Zn's site"}, "method": {"name": "HSE06 supercell at one k-point, with the atoms held where r²SCAN left them after a search in PBEsol, and corrected for its size", "program": "VASP 6.6.1, with our DFT code for the band gap and the permittivities, and pydefect 0.10.1 for the correction"}, "notes": ["Charges from +1 to −3 were calculated, in a supercell of 70 atoms whose images lie 10.2 Å apart. There, at one mean-value k-point, away from Γ, VASP relaxed 20 defect structures with PBEsol, and then, with r²SCAN, the best at each charge that the defect held. A relaxation stops, often at its first step in the second functional, once it is predicted to gain under 4 meV more in the first or 8 meV in the second, and that gain is counted. One that runs out of steps may have up to 50 meV left. The size correction (after Kumagai and Oba) uses a static permittivity of 13 to 31 by axis.", "This Al has its usual valence at a charge of +1, so at −2 and −3 the last electrons may be trapped on the host's atoms beside it. Only the nearest neighbours are listed, so longer bonds may be left out.", "The remaining notes are on the crystal's structure and ground state.", "The gap in r²SCAN is typically 20 to 30% too narrow, by our tests."], "caution": "Some of these results are doubtful; see the notes after them.", "values": {"host_band_gap_eV": 1.87, "stable_charges": null, "transition_levels": [{"charges": "+1/0", "above_valence_band_eV": 1.23, "below_conduction_band_eV": 0.64}, {"charges": "0/-2", "above_valence_band_eV": null, "below_conduction_band_eV": null}, {"charges": "-2/-3", "above_valence_band_eV": null, "below_conduction_band_eV": null}]}, "structure": {"cell": {"a": 7.924, "b": 10.906, "c": 4.787, "beta": 115.23}, "sites": [["Zn", "8f", 0.1433, 0.1192, 0.4662], ["W", "4e", 0, 0.6029, 0.25], ["O", "8f", 0.1522, 0.4502, 0.1577], ["O", "8f", 0.1512, 0.2948, 0.676]], "relaxed_in": "r²SCAN", "starting_structure": "a calculated one from the Open Quantum Materials Database"}, "ground_state": {"method": "r²SCAN", "program": "our DFT code", "energy_above_hull_meV_per_atom": 92, "magnetic_order": "none"}, "notes_on_the_results": {"notes": ["VASP then ran HSE06 on six of the defect's structures and on the perfect cell, with the atoms held. Those are the states that were stable in r²SCAN or might become so, and the hybrid hasn't tested any other charge. The valence-band top is the perfect cell's highest level, moved by r²SCAN's step from its k-point to the true top, and the gap of 1.9 eV is HSE06's by our DFT code. These values leave out spin–orbit coupling, which narrows the ground state's gap by 0.05 eV.", "The study in r²SCAN has these doubts. At a charge of −2, but for the move of the conduction-band bottom to HSE06's, electrons are bound hardly more deeply than in the perfect crystal, if at all, and may lie on the host. So that charge isn't counted. The closed shell at a charge of −1 came out unstable beside a stable open one, from whose structure it wasn't started. So a lower form or spin of it may have been missed, and its energy and levels aren't settled. By this method an electron also traps itself in the perfect crystal, by 0.22 eV, so no more than the rest of its depth binds it to the defect. Whether a charge more negative than −1 is stable isn't known, since that turns on an energy that this method can't give. The hybrid ran only on its structures, so a level beside a charge of −1 and −2 isn't settled here either.", "As the Fermi level rises through the gap, the defect's charge seems to go from +1 to 0, then −2, then −3. (+1/0) lies 1.23 eV above the valence-band top and 0.64 eV below the conduction-band bottom. (0/−2) isn't settled, and came out 1.61 eV above the valence-band top and 0.26 eV below the conduction-band bottom. It takes more than one electron at once (negative U), and there the charge −1 lies 0.23 eV higher. (−2/−3) isn't settled, and came out 1.74 eV above the valence-band top and 0.13 eV below the conduction-band bottom.", "Counting from the valence-band top, the study from r²SCAN's energies, in the same gap, has (+1/0) at 1.29 eV; (0/−2) at 1.54 eV; (−2/−3) at 1.68 eV. That study's energy at a charge of 0 isn't plain r²SCAN's, whose self-interaction tends to spread a carrier. The trapped electron's energy is taken from its orbital, as calculated in the same structure without that carrier. Not all of that study's levels are settled.", "At a charge of +1, it has 3 O at 1.83 Å and 1 Zn at 2.48 Å, where Zn had 3 O at 1.99 to 2.22 Å and 1 Zn at 2.33 Å, and lies 0.4 Å off the site. At a charge of 0, with one unpaired electron and 80% of the atoms' spin on one W, it has 3 O at 1.79 to 1.85 Å and 1 Zn at 2.48 Å, where Zn had 3 O at 1.99 to 2.22 Å and 1 Zn at 2.33 Å, and lies 0.4 Å off the site. At a charge of −2, with one unpaired electron and 72% of the atoms' spin on one W, it has 4 O at 1.82 to 2.10 Å and 1 Zn at 2.45 Å, where Zn had 3 O at 1.99 to 2.22 Å and 1 Zn at 2.33 Å. At a charge of −3, it has 4 O at 1.81 to 2.05 Å and 1 Zn at 2.45 Å, where Zn had 3 O at 1.99 to 2.22 Å and 1 Zn at 2.33 Å, and lies 0.3 Å off the site.", "At a charge of 0, HSE06 leaves a force of 0.8 eV/Å, net of any in the perfect cell, on an atom, so that state might gain up to some tenths of an eV by relaxing. With self-interaction taken out, the study in r²SCAN traps an electron 0.58 eV from the conduction-band bottom, at a charge of 0. Methods can differ by half an eV or more on such a carrier, even on one structure.", "That near the conduction-band bottom, and at so high a charge, (0/−2) and (−2/−3) may not lie in the gap at all, given the error of the correction for the cell's size."], "on_the_method": {"known_error": "Twenty donors' levels were 0.13 eV from measured ones on average, but the eight deeper than 0.1 eV were 0.3 off and the worst 1.2."}}, "run_times": {"this_property": ["Our DFT code, r²SCAN single point (14 atoms, 60 k-points): 7 s on 4 vCPUs (AMD EPYC).", "Our DFT code, HSE06 single point with band energies (14 atoms, 90 k-points, bands at 4 k-points): 2.4 min on 16 vCPUs (AMD EPYC).", "Our DFT code, r²SCAN single point with band energies (14 atoms, 96 k-points, bands at 4 k-points): 11 s on 4 vCPUs (AMD EPYC).", "Our DFT code, r²SCAN DFPT Γ-point phonons, permittivity and Born charges with their ground state (14 atoms, 144 k-points, further k-points of its own for the field's response): 2.7 min on 16 vCPUs (AMD EPYC).", "pydefect, finite-size charge corrections, 33 runs: 2 to 3 s each on 4 vCPUs (AMD EPYC), summing to 76 s.", "Its runs, timed or not, include those on the perfect crystal, and the semilocal search for the defect's structures."]}}